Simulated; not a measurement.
{"formula": "Fr2KCrCl6", "space_group": "Fm-3m", "property": "electric field gradients and quadrupole couplings", "method": {"name": "r²SCAN+U+rVV10 (U = 1 eV on Cr)", "program": "dft", "known_error": "In our tests on 74 crystals, none a known magnet or with a U, 83 quadrupole couplings lay typically 10% from the measured ones, but small ones can be far off, and in four salts with nearly degenerate d orbitals Fe's Mössbauer splittings were mostly 1.6 to 3 times too large."}, "notes": ["The gradients are for atoms at rest. Vzz is the tensor's principal value of largest size. A coupling is the size of eQVzz/h, for the isotope's tabulated quadrupole moment Q (Stone, IAEA, INDC(NDS)-0833, 2021).", "We haven't compared a gradient at Fr with measurement, so the known error doesn't cover it.", "The gradients are those of the magnetic state, whose order, uneven filling of the orbitals or slight distortion can give a site a gradient or an asymmetry that the structure's symmetry forbids. Where it makes a site's atoms differ, the largest is given. An NQR line leaves out the hyperfine field of that order, which would split it.", "The values leave out spin–orbit coupling.", "The remaining notes are on the crystal's structure and ground state.", "Nearly all the compounds of Fr from which the hull is built are copies of like elements' compounds, so a missing competing phase is likelier than usual.", "In our tests on five chlorides and bromides, the gap in r²SCAN with a U was up to 1.5 eV too narrow.", "r²SCAN+U+rVV10 can choose the wrong magnetic order, or give one to a crystal that really has none."], "values": {"sites": {"Fr": {"Vzz_1e21_V_per_m2": 0.006, "asymmetry": 0.0}, "K": {"Vzz_1e21_V_per_m2": 0.0}, "Cr": {"Vzz_1e21_V_per_m2": 0.0}, "Cl": {"Vzz_1e21_V_per_m2": 11.5, "asymmetry": 0.0, "Vzz_axis": "along ⟨100⟩ (towards a neighbouring Cr)", "isotope": "35Cl", "quadrupole_coupling_size_MHz": 22.7, "highest_NQR_line_MHz": 11.4}}}, "structure": {"cell": {"a": 10.63}, "sites": [["Fr", "8c", 0.25, 0.25, 0.25], ["K", "4a", 0, 0, 0], ["Cr", "4b", 0.5, 0.5, 0.5], ["Cl", "24e", 0.278, 0, 0]], "relaxed_in": "r²SCAN+U+rVV10 (U = 1 eV on Cr)", "starting_structure": "a guess, made by putting other elements into another crystal's structure, with its cell estimated from like compounds, by learned potentials and a fit to DFT's volumes"}, "ground_state": {"method": "r²SCAN+U+rVV10", "program": "dft", "energy_above_hull_meV_per_atom": 0, "magnetic_order": "antiferromagnetic"}, "notes_on_the_results": {"notes": ["Among the atoms of Cl, Vzz lies along 3 different directions.", "By Löwdin's projections, Cl's p orbital along the axis of Vzz holds 1.74 electrons, and the two across it 1.94 each on average. These counts move charge from anions to cations, so they compare only between sites with like neighbours, and to about 0.03 electron. In our tests such counts followed large changes of a gradient, but not always those of about 10%.", "The remaining notes are on the crystal's structure and ground state.", "The spins lie 7.5 Å or more apart and hardly couple, so they would be paramagnetic at all but the lowest temperatures."]}, "run_times": {"this_property": ["r²SCAN+U+rVV10 single point with electric field gradients (20 atoms, 64 k-points, spin-polarised): 40 s on 16 vCPUs (Intel Xeon).", "r²SCAN+U+rVV10 single point (20 atoms, 64 k-points, spin-polarised): 49 s on 16 vCPUs (Intel Xeon).", "Together these used 24 vCPU-minutes."]}}